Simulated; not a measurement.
{"formula": "LiCrVO4", "space_group": "Imma", "property": "band gap", "method": {"name": "HSE06, without phonons or spin–orbit coupling", "program": "dft", "known_error": "In our tests on 44 magnetic insulators of 3d metals, HSE06 missed the measured gap, mostly an edge of absorption, by 0.7 eV on average, and was usually too wide."}, "notes": ["Whether the gap is direct is judged in the zone of the magnetic cell, which is twice as large as the crystal's primitive cell and folds its bands.", "HSE06 can hold up moments and open a false gap in a compound that is really a metal, as many with one d electron or a mixed valence are.", "The remaining notes are on the crystal's structure and ground state.", "r²SCAN+U can choose the wrong magnetic order, or give one to a crystal that really has none."], "caution": "The crystal's structure or ground state is in some doubt; see the notes after the results.", "values": {"band_gap_eV": 2.48, "gap_type": "indirect", "least_direct_gap_eV": 2.73, "sizes_of_the_largest_moments_within_atomic_spheres_μB": {"Cr": 2.43, "V": 0.79}}, "structure": {"cell": {"a": 5.883, "b": 5.889, "c": 8.125}, "sites": [["Li", "4e", 0, 0.25, 0.6248], ["Cr", "4a", 0, 0, 0], ["V", "4c", 0.25, 0.25, 0.25], ["O", "8h", 0, 0.0271, 0.243], ["O", "8i", 0.2277, 0.25, 0.0186]], "relaxed_in": "r²SCAN+U (U = 1 eV on Cr and 1 eV on V)", "starting_structure": "a calculated one from the Materials Project"}, "ground_state": {"method": "r²SCAN+U", "program": "dft", "energy_above_hull_meV_per_atom": 23, "band_gap_eV": 1.03, "magnetic_order": "antiferromagnetic", "kind_of_order_is_decided_in_this_method": false}, "notes_on_the_results": {"notes": ["The remaining notes are on the crystal's structure and ground state.", "The magnetic order is undecided, since the lowest states are too close to rank with confidence.", "In rougher runs, whose k-points may differ, another magnetic order lies only 2.8 meV per Cr or V atom above the one that is given, and has a gap in r²SCAN+U that is about 0.4 eV narrower."]}, "run_times": {"this_property": ["HSE06 single point with band energies (28 atoms, 24 k-points, bands at 5 k-points, spin-polarised): 2.8 min on 16 vCPUs (AMD EPYC)."]}}